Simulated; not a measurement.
{"formula": "KLi2Np3S8", "space_group": "R3m", "property": "magnetic ground state among collinear orders", "method": {"name": "r²SCAN+rVV10", "program": "dft", "known_error": "On compounds of Ce, Yb and the actinides in our tests, it told rightly whether a magnet has a net moment or is an antiferromagnet in 29 of 41, and gave moments to 30 of 43 that have no magnetic order."}, "notes": ["The moments are spins alone, and a site's is that within a sphere whose radius is about 0.4 of its atom's shortest bond.", "A label such as S1 counts that element's sites, in the structure's order.", "The values with spin–orbit coupling rest on a further run, with no atom moved and the spins started along c. All the others leave it out. A small change in an actinide's spin doesn't show that the coupling matters little.", "A partly filled 5f shell has several states in r²SCAN, and a calculation can end in one that is up to 0.1 eV per atom above the lowest, with another gap and another ranking of the magnetic orders.", "The moments on neptunium are the spins alone, without the orbital moment, which opposes the spin and is usually as large or larger. The real moments on neptunium, and their order, may be quite different, or they may vanish.", "r²SCAN puts the filled 5f levels of neptunium too high and the empty ones too low, so the real gap may be much wider than r²SCAN's.", "With spin–orbit coupling a gap in r²SCAN+rVV10 is usually too narrow, so it needn't be nearer the real one than the gap without."], "caution": "Some of these results are doubtful; see the notes after them.", "values": {"magnetic_order": "ferromagnetic", "kind_of_order_is_decided_in_this_method": false, "net_moment_μB_per_formula_unit": 8.0, "magnetisation_T": 0.27, "site_moments_μB": {"Np": [2.89, 2.49], "S1": -0.08, "S2": -0.1, "S3": [-0.1, -0.15], "S4": [-0.09, -0.12]}, "with_spin_orbit": {"sizes_of_spin_moments_μB": {"Np": {"from": 2.3, "to": 2.72}}, "net_spin_moment_μB_per_formula_unit": 7.62}, "without_it_on_the_same_k_points": {"sizes_of_spin_moments_μB": {"Np": {"from": 2.49, "to": 2.89}}, "net_spin_moment_μB_per_formula_unit": 8.0}, "list_of_orders_from_another_structure_or_filling": [{"order": "spins opposed in 2/3 of the Np–Np pairs at 4.05 Å, 2/3 at 4.18 Å and 1/3 at 6.37 Å", "energy_meV_per_magnetic_atom": -1.8}, {"order": "spins opposed in 2/3 of the Np–Np pairs at 4.05 Å, none at 4.18 Å and 2/3 at 6.37 Å", "energy_meV_per_magnetic_atom": -0.2}, {"order": "spins opposed in 2/3 of the Np–Np pairs at 4.05 Å, none at 4.18 Å and 1/3 at 6.37 Å", "energy_meV_per_magnetic_atom": -0.2}, {"order": "parallel spins", "energy_meV_per_magnetic_atom": 0}]}, "structure": {"cell": {"a": 8.245, "c": 17.692}, "sites": [["K", "3a", 0, 0, 0], ["Li", "3a", 0, 0, 0.186], ["Li", "3a", 0, 0, 0.5603], ["Np", "9b", 0.1691, 0.8309, 0.3985], ["S", "3a", 0, 0, 0.322], ["S", "3a", 0, 0, 0.8117], ["S", "9b", 0.1362, 0.8638, 0.6489], ["S", "9b", 0.1723, 0.8277, 0.1366]], "relaxed_in": "r²SCAN+rVV10", "starting_structure": "a calculated one from the Alexandria database"}, "ground_state": {"method": "r²SCAN+rVV10", "program": "dft", "energy_above_hull_meV_per_atom": 125}, "notes_on_the_results": {"notes": ["By their coarse meshes of k-points, the list's energies can be several meV off.", "The runs in the list of orders had another structure, spin state or filling of the orbitals than the ground state, so their energies don't measure the coupling of its spins.", "The crystal's relaxation moved far from the starting structure.", "The magnetic order is undecided, since an order that lay near or below parallel spins in rougher runs has no final run on this structure. The values are for the lowest that has one.", "This is the lowest state found from ten collinear starts. The list's distances and energies, per Np, are from rougher runs with fewer k-points, on the structure to which parallel spins first relaxed. With the two compared states relaxed and with the full k-points, the best other state lies 37 meV per Np higher. The list leaves out further states, from +1.1 up. In the list, the states at −0.2 and 0 are metals.", "Parallel spins gain 68 meV per Np by a distortion that changes the crystal's symmetry, to which an opposed order led. Much of that gain may come from another filling of the f orbitals, and not from the atoms' moves.", "A distortion to a lower symmetry strains the crystal by up to 0.5% and shifts atoms by up to 0.08 Å, which is averaged out in the structure that is given. Before that averaging, 2/3 of Np has 6 S at 2.63 to 2.78 Å and 1/3 has 6 S at 2.57 to 2.75 Å.", "Another order, which lay 0.2 meV per Np below parallel spins in the rougher runs, has no final run on this state's structure. So their lead may be smaller."]}}